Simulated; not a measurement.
{"formula": "Nb3VS6", "space_group": "P6_322", "property": "surface energy and work function", "of": {"face": "(1 0 -1 0)", "terminations": ["Nb2S4, with Nb2VS4 at 1.67 Å beneath it as cut", "Nb2VS4, with Nb2VS4 at 1.68 Å beneath it as cut"]}, "method": {"name": "r²SCAN on a slab", "program": "dft", "known_error": "In our r²SCAN tests on four faces of Fe and Ni, work functions were 0.25 to 1.0 eV too low, and Fe's mean surface energy matched measurement; other magnets' are untested."}, "notes": ["Those differ slightly, which adds to the error of any difference between the runs, and can by itself fail a check.", "The slab was started in the crystal's magnetic order, and no other was tried at the face.", "The surface stress is rough: in our test on one face of a metal, it went from 0.8 to 1.9 N/m with the mesh and the thickness.", "The moments are sizes, for each element's outermost atoms, however deep those lie. Each is within a sphere whose radius is about 0.4 of its atom's shortest bond, so a change in that bond at the face changes the value by that alone.", "The slab's two sides differ, so its energy and stress are their means, and any pair of numbers is in the order of the terminations.", "The slab is bare and stoichiometric. A learned potential (PET-OMat) chose its cut and starting positions, from which r²SCAN relaxed it, with its middle held. A reconstruction may have been missed, and no other thickness was tried.", "The remaining notes are on the crystal's structure and ground state.", "r²SCAN can give a metal moments that are too large, or that the real one lacks, and can choose the wrong order."], "caution": "The crystal's structure or ground state is in some doubt; see the notes after the results.", "values": {"mean_surface_energy_J_per_m2": 1.66, "work_function_eV": [4.32, 4.31], "mean_tensile_surface_stress_averaged_over_directions_N_per_m": 0.0, "outer_atoms_move_out_from_slab_middle_A": [{"S": 0.04, "Nb": -0.24}, {"S": 0.1, "Nb": -0.23, "V": -0.26}], "moment_within_spheres_of_topmost_atoms_μB": [{"V": 1.87}, {"V": 2.0}], "their_moment_within_spheres_in_the_crystal_μB": [{"V": 1.8}, {"V": 1.8}]}, "structure": {"cell": {"a": 5.8, "c": 12.218}, "sites": [["Nb", "2a", 0, 0, 0], ["Nb", "4f", "1/3", "2/3", 0.5024], ["V", "2c", "1/3", "2/3", 0.25], ["S", "12i", 0.0032, 0.3346, 0.372]], "relaxed_in": "r²SCAN", "starting_structure": "a calculated one from the Materials Project", "slab": {"atoms": 60, "thickness_A": 15.1, "surface_cell": {"a": 5.8, "b": 12.22, "gamma": 90.0}}}, "ground_state": {"method": "r²SCAN", "program": "dft", "energy_above_hull_meV_per_atom": 0, "magnetic_order": "antiferromagnetic", "kind_of_order_is_decided_in_this_method": false}, "notes_on_the_results": {"notes": ["The cut breaks 11.3 Nb–Nb (3.35 Å), 11.3 Nb–S (2.48 to 2.49 Å) and 2.8 V–S (2.43 Å) bonds per nm², for the two new faces together.", "Another cut of this face gives 1.66 J/m².", "The remaining notes are on the crystal's structure and ground state.", "The magnetic order is undecided, since the lowest states are too close to rank with confidence.", "The ground state's bands, in r²SCAN, touch or overlap only slightly, and that functional can close a real gap."]}, "run_times": {"this_property": ["The learned potential PET-OMat, first guess at the structure, which DFT may not use (20 atoms): 11 s on 4 vCPUs (AMD EPYC).", "The learned potential PET-OMat, screening and relaxations of candidate slabs, 4 runs: from 44 s (at most 96 atoms, 1 face) to 2.9 min (at most 96 atoms, 8 faces) on 16 vCPUs, summing to 8.0 min.", "r²SCAN relaxation in a fixed cell, 6 runs (spin-polarised, cell with vacuum): from 36 s (20 atoms, 49 k-points, 4 steps) to 8.0 min (60 atoms, 21 k-points, 7 steps) on 16 vCPUs (AMD EPYC), summing to 27 min.", "r²SCAN single point, 9 runs (spin-polarised): from 40 s (20 atoms, 100 k-points, cell with vacuum) to 8.8 min (60 atoms, 40 k-points, cell with vacuum) on 16 vCPUs (AMD EPYC), summing to 34 min.", "r²SCAN single point (60 atoms, 50 k-points, spin-polarised, cell with vacuum): 62 min on 16 vCPUs (AMD EPYC).", "Together these used 35 vCPU-hours.", "These runs were for 6 cuts of its faces together."]}}